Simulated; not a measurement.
{"formula": "CaAu9Al2", "space_group": "I4_1/amd", "property": "Bader charges", "method": {"name": "r²SCAN, with Bader's analysis of the density", "program": "our DFT code", "known_error": "In our tests on over 100 crystals, our DFT code's and VASP's mean charges of an element differed by 0.01 e in the median, and by about 0.3 e at most, in perchlorates, where our DFT code's match a calculation with all the electrons."}, "notes": ["Sites are numbered by element in the order of the structure's list, and are given only where an element's atoms differ by 0.05 e or more.", "A Bader charge is not an oxidation state: in a salt it's usually smaller, and in an alloy it also counts how the atoms share the space.", "Our own script averages the atoms' charges, and gives any maximum of the density on a bond between two like atoms of a non-metal or metalloid to those atoms.", "Electrons between the atoms, as in an electride, count as an atom's unless the density has a maximum there.", "The values leave out spin–orbit coupling."], "structure": {"origin_choice": 2, "cell": {"a": 11.246, "c": 7.047}, "sites": [["Ca", "4a", 0, 0.75, 0.125], ["Au", "4b", 0, 0.25, 0.375], ["Au", "32i", 0.1213, 0.057, 0.1755], ["Al", "8d", 0, 0, 0.5]], "relaxed_in": "r²SCAN", "starting_structure": "a calculated one from the Alexandria database"}, "values": {"mean_charges_e": {"Ca": 1.54, "Au": -0.6, "Al": 1.91}, "charges_of_unlike_sites_e": {"Au1": -0.4, "Au2": -0.62}, "mean_basin_volumes_Å3": {"Ca": 14.6, "Au": 21.6, "Al": 6.8}}, "ground_state": {"method": "r²SCAN", "program": "our DFT code", "energy_above_hull_meV_per_atom": 40, "magnetic_order": "none"}, "run_times": {"this_property": ["Our DFT code, r²SCAN single point with Bader charges (24 atoms, 256 k-points): 25 s on 16 vCPUs (Intel Xeon)."]}}